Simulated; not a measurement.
{"formula": "Ba2Au3Ga4Sn", "space_group": "P-4m2", "property": "plasma frequency and Fermi velocity", "method": {"name": "r²SCAN", "program": "The DFT code and BoltzTraP2 26.3.1", "known_error": "In our tests on 28 metals, its plasma frequencies missed the measured ones by 13% in the median and were mostly too high, most of all in the magnets Fe and FeSn, at 1.7 and 2.6 times the measured."}, "notes": ["BoltzTraP2 interpolated the bands from 228 irreducible k-points. The sums over the Fermi surface are at 300 K, without spin–orbit coupling. The plasma frequency is Drude's, unscreened. All electrons are taken to have one mean free path λ, which isn't calculated. Correlations that make electrons heavier are left out."], "structure": {"cell": {"a": 4.608, "c": 11.046}, "sites": [["Ba", "2g", 0, 0.5, 0.2572], ["Au", "1a", 0, 0, 0], ["Au", "2g", 0, 0.5, 0.6188], ["Ga", "1c", 0.5, 0.5, 0.5], ["Ga", "1d", 0, 0, 0.5], ["Ga", "2g", 0, 0.5, 0.8566], ["Sn", "1b", 0.5, 0.5, 0]], "relaxed_in": "r²SCAN", "starting_structure": "a calculated one from the Alexandria database"}, "values": {"plasma_frequency_eV": 4.22, "rms_fermi_velocity_1e5_m_per_s": 5.93, "resistivity_times_mean_free_path_1e-16_ohm_m2": 17.1, "lowest_plasma_frequency_eV": 2.82, "highest_plasma_frequency_eV": 4.77, "resistivity_times_mean_free_path_along_best_axis_1e-16_ohm_m2": 13.6, "resistivity_times_mean_free_path_along_worst_axis_1e-16_ohm_m2": 35.1}, "ground_state": {"method": "r²SCAN", "program": "dft", "energy_above_hull_meV_per_atom": 15, "magnetic_order": "none"}, "notes_on_the_results": {"notes": ["The plasma frequency is 4.77 eV in the ab plane and 2.82 along c, with a root mean square of 4.22. On their own k-mesh, these sums have 0.46 states per eV and atom at the Fermi level.", "The resistivity times λ is 13.6 × 10⁻¹⁶ Ω m² in the ab plane and 35.1 along c, with a harmonic mean of 17.1."]}, "run_times": {"this_property": ["r²SCAN single point with band energies (10 atoms, 196 k-points, bands at 40 k-points): 26 s on 4 vCPUs (AMD EPYC).", "r²SCAN single point with band energies, 4 runs (10 atoms, 196 k-points): from 16 s (bands at 98 k-points) to 38 s (bands at 320 k-points) on 16 vCPUs (AMD EPYC), summing to 1.8 min.", "BoltzTraP2, band interpolation and Boltzmann transport, 3 runs (10 atoms): from 4 s (5 bands, 40 irreducible k-points) to 6 s (6 bands, 228 irreducible k-points) on 4 vCPUs (AMD EPYC), summing to 15 s.", "Together these used 32 vCPU-minutes."]}}